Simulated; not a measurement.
{"step": "CH3CH(CH3)OH* → CH3CH(CH3)O* + H*", "covered_by": "(Cp)*, 3 in the cell, or 1.9 a nm²", "abbreviations": {"Cp": "cyclopentadienyl, C5H5"}, "face": "Ru(0001)", "about": "Part of a network of reactions for the thermal atomic layer deposition of Ru on itself. The slab was cut from the crystal at rev-vdW-DF2's lattice (a = 2.711, c = 4.276 Å), and is 6.4 Å thick, with its lowest 50% of atoms held. In rev-vdW-DF2's tests of this slab with Cl, CO and an adatom, a finer k-mesh than the energies' moved an energy of adsorption by up to 0.01 eV (0.5%), a wider cell (where the site was the same) by 0.01 eV (0.6%), and more held layers by 0.07 eV (3.3%), where the percentages are of those energies' mean size.", "method": "Plane-wave PAW DFT in our DFT code. rev-vdW-DF2 made the structures and vibrations, from starts that learned potentials proposed, and r²SCAN+rVV10, optB88-vdW and RPBE are single points on those structures. optB88-vdW is close kin to rev-vdW-DF2, so their agreement shows little. RPBE has no dispersion, so it binds large fragments too weakly, to the slab and to each other. A star marks what is adsorbed. Energies are electronic, with no zero-point energy unless they say so. PET-MAD ran with D3 dispersion. The slab is Ru100, with its lowest 50 atoms held, in a cell of 1.59 nm² by 25 Å, with a dipole correction. Its k-mesh is 2×2 shifted for structures and 3×3 shifted for energies, which are extrapolated from a Gaussian smearing of 0.2 eV. Each energy had a search for lower electronic states. rev-vdW-DF2's also tested for a magnet, and the other methods have spin only where it found one. In a bond or a structure the slab's atoms are marked (s) and the layer's (l), and z is from the slab's highest atom under the layer alone. Atoms count as bonded within 1.22 times the sum of their covalent radii plus 0.1 Å, and hollows of different stacking aren't told apart. Wavenumbers are with the slab held still, so by the reduced mass the stretch of a bond to one of its atoms is too low, by up to about half where that atom is much the lighter. The layer is held still too, so the stretch of a heavy atom's bond to one of its light atoms can be several times too low. The layer's copies are spectators, and whatever the equation names is added to them. Every structure has that same count, which stay whole on the slab but are arranged anew, and its energy is taken against the layer alone, as its own search arranged it, which needn't be the lowest way. What is added can squeeze the spectators into the rest of a small cell, which can cost more than on a wide face at this coverage. Only a metal atom that is added, bare or in a complex, may bond to spectators, and not if one of its ligands is their like. Any other bond to one counts as another species, and so as another step. Whether such a layer would form, or last at a process's temperature, isn't tested here. Each reactant and product is at its lowest found, in a cell of its own with the whole layer.", "the_layer_alone_in_rev-vdW-DF2": {"copies_by_their_bonds": {"C to 1 Ru (×5)": 3}}, "search": "The learned potential PET-MAD began 18 scans and 40 guesses with the bonds half made, tried tops in 64 further arrangements of the spectators, and refined the lowest. DFT tried 3 of its lowest paths, and a lower one may exist. Moves between sites, of the spectators too, are taken to be faster than the step.", "known_errors": ["Against 15 barriers of small molecules on Ru, Rh, Ir and NiAl, derived from measurements (three are those of functionals that match molecular beams, one of them RPBE), the mean absolute error was 0.41 eV (46% of the mean size) in rev-vdW-DF2, 0.50 (55%) in r²SCAN+rVV10, 0.35 (39%) in optB88-vdW and 0.16 (18%) in RPBE. On average rev-vdW-DF2 put the 7 from the gas 0.56 eV (77%) too low, the 5 splittings on the surface 0.29 eV (31%) too low and the 3 recombinations 0.28 eV (22%) too high. In rev-vdW-DF2, 29 differences between them of over 0.2 eV (0.87 on average) were 58% off, and 86% had the right sign. So rev-vdW-DF2 missed our pass mark (0.2 eV and 25%, with differences under 50% off and 85% right in sign). RPBE met it. Trends between faces are barely tested. No measured case had a halogen, a precursor or a large ligand, or was on Mo or a silicide.", "That check is of clean faces. Among spectators only two values were checked, water's binding among O on Ru and CO's barrier to burning among O on Rh (with 0.44 of a layer, against the measured 0.5), and the mean absolute error was 0.18 eV (20% of the mean size) in rev-vdW-DF2, 0.33 (37%) in r²SCAN+rVV10, 0.18 (21%) in optB88-vdW and 0.27 (30%) in RPBE. These are too few for a pass.", "A lower arrangement may exist. A fragment that is no step's reactant has seldom had such a start.", "Of 161 random states and tops on covered faces, a search twice as long from another seed found one lower by over 0.1 eV for 29 (18%), by 1.12 eV at most, and only a higher one for 25. It found one for 1 of the 2 that had none.", "In 14 random cases with no spin in the narrower cells, VASP's r²SCAN+rVV10 gave the saddles' heights over their two ends within 0.008 eV of this program's on average (1.0% of their mean size), and 0.04 eV at worst."], "outcome": "The top is a saddle that was converged on DFT's forces, with a negative curvature along its mode. DFT relaxations from its two sides gave the structures before and after it. Those could stop at 0.05 eV/Å, so either may be a shelf and no true minimum.", "top_above_the_reactants_eV": {"covered": {"rev-vdW-DF2": 0.55, "r²SCAN+rVV10": 0.61, "optB88-vdW": 0.59, "RPBE": 0.69, "range": "0.14 eV, 23% of their mean size (0.06 eV without RPBE)"}, "clean": {"rev-vdW-DF2": 0.7, "r²SCAN+rVV10": 0.75, "optB88-vdW": 0.75, "RPBE": 0.87}}, "top_above_the_free_molecule_eV": {"covered": {"rev-vdW-DF2": -0.15, "r²SCAN+rVV10": -0.26, "optB88-vdW": -0.21, "RPBE": 0.97, "range": "1.23 eV, 309% of their mean size (0.11 eV without RPBE)", "signs": "differ, but only by RPBE's"}, "clean": {"rev-vdW-DF2": -0.22, "r²SCAN+rVV10": -0.36, "optB88-vdW": -0.22, "RPBE": 0.84}}, "rise_of_the_top_from_the_clean_face_eV": {"rev-vdW-DF2": 0.06, "r²SCAN+rVV10": 0.1, "optB88-vdW": 0.01, "RPBE": 0.12, "range": "0.11 eV, of values near zero (0.09 eV without RPBE)", "signs": "too near zero to tell"}, "rates": {"about": "By transition-state theory, at kT/h over the highest in free energy of the top and the two sides, with no tunnelling, diffusion or count of equivalent paths. Where two fragments meet, a constant is per site, and is to be multiplied by both coverages. The adsorbate's atoms vibrate harmonically on a rigid slab, with imaginary modes and those under 50 cm⁻¹ raised to that, which understates the entropy of what is loosely bound. They leave out the layer's own vibrations and the entropy of its arrangements. The products apart have no energy here, so no rise to them is counted.", "°C": [200, 300, 400], "forward": {"rev-vdW-DF2_zero_point_change_to_the_top_eV": -0.23, "rev-vdW-DF2_prefactor_over_the_top_at_300_°C_per_s": "5.5e+12", "log10_rate_constant_per_s": {"rev-vdW-DF2": [9.3, 9.9, 10.4], "r²SCAN+rVV10": [8.7, 9.4, 10.0], "optB88-vdW": [8.9, 9.6, 10.1], "RPBE": [7.9, 8.8, 9.4], "range": [1.4, 1.1, 1.0], "range_without_RPBE": [0.6, 0.5, 0.4]}}, "from_the_gas": {"about": "Of an ideal gas that is trapped at every collision, and then either leaves or takes this step, on 15 sites a nm². It assumes a free way to where the path begins, which may be a ready hole in the layer, so the real chance may be orders of magnitude lower.", "collisions_per_site_and_s_at_10_Pa": [10000.0, 9500.0, 8700.0], "log10_chance_per_collision_if_the_way_in_is_free": {"rev-vdW-DF2": [-0.6, -1.0, -1.3], "r²SCAN+rVV10": [-0.1, -0.3, -0.6], "optB88-vdW": [-0.2, -0.6, -0.9], "RPBE": [-12.4, -10.8, -9.7], "range": [12.3, 10.5, 9.1], "range_without_RPBE": [0.5, 0.7, 0.7]}}}, "in_rev-vdW-DF2": {"apart": {"CH3CH(CH3)OH*": "O to 1 Ru", "H*": "H to 3 Ru"}, "along_the_path": {"before": {"eV_against_the_top_on_the_structures_mesh": -0.54, "parting_O11–H12_Å": 0.99, "bonded": "O to 1 Ru"}, "top": {"eV_against_the_top_on_the_structures_mesh": 0.0, "parting_O11–H12_Å": 1.41, "bonded": "O to 1 Ru; H to 1 Ru"}, "after": {"eV_against_the_top_on_the_structures_mesh": -0.9, "parting_O11–H12_Å": 3.34, "bonded": "O to 1 Ru; H to 3 Ru"}}, "at_the_top": {"bonds_to_the_slab_Å": {"O11–Ru(s)": [2.15], "H12–Ru(s)": [1.95]}, "own_bonds_Å": {"C1–C5": 1.52, "C5–C7": 1.52, "C5–O11": 1.43}, "bader_charge_e": -0.4, "bader_charges_e": {"C1": 0.01, "C5": 0.5, "C7": 0.02, "O11": -0.98}, "work_function_eV": {"the_layer_alone": 3.97, "with_it": 3.86}, "wavenumbers_cm-1": "1173i 39 58 77 133 171 213 225 275 378 427 518 606 810 844 888 908 915 1084 1115 1140 1275 1287 1329 1346 1409 1419 1428 1441 2599 2868 2932 2956 2993 3001 3008", "to_the_nearest_spectators_Å": ["H9–H(l) 2.38", "O11–H(l) 2.62", "H2–H(l) 2.95"], "structure_Å": "C1 0.00 0.00 3.37; H2 -0.08 0.72 2.53; H3 -0.89 0.13 4.02; H4 0.90 0.25 3.96; C5 0.07 -1.42 2.84; H6 0.99 -1.50 2.19; C7 0.19 -2.47 3.94; H8 -0.70 -2.44 4.59; H9 0.25 -3.48 3.49; H10 1.09 -2.30 4.55; O11 -1.08 -1.70 2.05; H12 -0.92 -2.86 1.27; Ru(s) -1.07 -1.25 -0.05; Ru(s) 0.25 -3.63 -0.09; H(l) 1.34 -5.38 2.56; H(l) -3.60 -2.25 2.51; H(l) 0.84 3.52 2.56"}}, "notes": ["Some of the clean face's values are from a cell of another width.", "In RPBE the reactant lies above the free molecule at this structure, so barriers and rates from that state mean little there."], "doubts": ["The barrier to getting through the layer from the gas has no estimate here, and may be what limits this step."], "run_times": ["a search for a fragment's layers with the learned potential PET-MAD (180 atoms): 3,117 s on 16 vCPUs (AMD EPYC).", "anneals by molecular dynamics, and relaxations with a learned potential, and not DFT (130 atoms): 112 s on one shared H100.", "relaxations with a learned potential, and not DFT (130 atoms): 1 s on one shared H100.", "rev-vdW-DF2 relaxation of a slab in our DFT code, 4 runs (130 atoms): 353 to 556 s each on 16 vCPUs (AMD EPYC).", "rev-vdW-DF2 single point on a slab in our DFT code, with a search for lower electronic states, 3 runs (130 to 142 atoms): 96 to 1,368 s each on 16 vCPUs (AMD EPYC).", "a search for a fragment's poses with the learned potential PET-MAD (112 atoms): 652 s on 16 vCPUs (Intel Xeon).", "a search for a step's saddles with the learned potential PET-MAD, 2 runs (112 to 142 atoms): 741 to 1,281 s each on 16 vCPUs (AMD EPYC).", "a search for a fragment's poses among spectators with the learned potential PET-MAD (142 atoms): 957 s on 16 vCPUs (Intel Xeon).", "rev-vdW-DF2 search for a saddle and its ends in our DFT code, with the learned potential PET-MAD choosing the steps (142 atoms): 6,100 s on 16 vCPUs (Intel Xeon).", "r²SCAN+rVV10 single point on a slab in our DFT code, with a search for lower electronic states, 2 runs (130 to 142 atoms): 545 to 556 s each on 16 vCPUs (Intel Xeon).", "optB88-vdW single point on a slab in our DFT code, with a search for lower electronic states, 2 runs (130 to 142 atoms): 99 to 183 s each on 16 vCPUs (AMD EPYC).", "RPBE single point on a slab in our DFT code, with a search for lower electronic states, 2 runs (130 to 142 atoms): 83 to 92 s each on 16 vCPUs (AMD EPYC).", "rev-vdW-DF2 force constants of an adsorbate by finite differences in our DFT code, 2 runs (142 atoms): 1,266 to 3,218 s each on 16 vCPUs (AMD EPYC, Intel Xeon)."]}